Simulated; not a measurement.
{"formula": "NaLiHfCl6", "space_group": "P-31c", "property": "effective masses", "method": {"name": "r²SCAN+rVV10 without spin–orbit coupling or phonons, as the bare bands' conductivity masses, averaged over each edge's carriers at 300 K", "program": "The DFT code and BoltzTraP2 26.3.1"}, "notes": ["A carrier's mass is the harmonic mean over directions.", "The distance to the next band is the least at one k-point, among the states within 0.1 eV of the edge.", "Coordinates of k are in the reciprocal axes of the conventional cell.", "The remaining notes are on the crystal's structure and ground state.", "The gap of a halide in r²SCAN+rVV10 is typically 25 to 35% too narrow, by our tests."], "caution": "Some of these results are doubtful; see the notes after them.", "structure": {"cell": {"a": 6.391, "c": 11.994}, "sites": [["Na", "2b", 0, 0, 0], ["Li", "2c", "1/3", "2/3", 0.25], ["Hf", "2d", "2/3", "1/3", 0.25], ["Cl", "12i", 0.0099, 0.3615, 0.6328]], "relaxed_in": "r²SCAN+rVV10", "starting_structure": "a calculated one from the Alexandria database"}, "values": {"electron_mass_mₑ": 5.9, "electron_masses_by_direction_mₑ": {"in the ab plane": 4.3, "along c": 23}, "electron_density_of_states_mass_mₑ": 14, "effective_density_of_conduction_states_at_300_K_per_cm3": 1.4e+21, "conduction_bottom_at": "near k = (0.48, 0.04, 0.22)", "distance_to_the_next_conduction_band_eV": 0.0, "hole_mass_mₑ": 4.3, "hole_masses_by_direction_mₑ": {"in the ab plane": 18, "along c": 1.7}, "hole_density_of_states_mass_mₑ": 11, "effective_density_of_valence_states_at_300_K_per_cm3": 9.3e+20, "valence_top_at": "near k = (0.19, 0, 0)", "distance_to_the_next_valence_band_eV": 0.0}, "ground_state": {"method": "r²SCAN+rVV10", "program": "dft", "energy_above_hull_meV_per_atom": 0, "magnetic_order": "none"}, "notes_on_the_results": {"notes": ["HSE06 puts the conduction bottom at L, so the electrons' masses may differ from these."], "on_the_method": {"known_error": "We have no test on bands as narrow as its electrons' and holes', whose masses depend strongly on the functional, and whose real carriers often hop as small polarons."}}, "run_times": {"this_property": ["r²SCAN+rVV10 single point with band energies, 5 runs (18 atoms, 32 k-points): from 7 s (bands at 28 k-points) to 23 s (bands at 320 k-points) on 16 vCPUs (AMD EPYC), summing to 82 s.", "r²SCAN+rVV10 single point with band energies (18 atoms, 32 k-points, bands at 1 k-point): 11 s on 4 vCPUs (AMD EPYC).", "BoltzTraP2, band interpolation and Boltzmann transport (18 atoms, 16 bands, 424 irreducible k-points): 9 s on 4 vCPUs (AMD EPYC).", "Together these used 23 vCPU-minutes."]}}